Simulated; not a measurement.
{"step": "Si2H6* + I* → SiH3SiH2* + HI*", "face": "Mo(111)", "about": "Part of a network of reactions for the thermal atomic layer deposition of Mo on itself. The slab was cut from the crystal at rev-vdW-DF2's lattice (a = 3.149 Å), and is 9.7 Å thick, with its lowest 50% of atoms held. In rev-vdW-DF2 its surface energy is 8% above that of the lowest face that was tried, (110). In rev-vdW-DF2's tests of this slab with Cl, CO and an adatom, a finer k-mesh than the energies' moved an energy of adsorption by up to 0.03 eV (1.5%), a wider cell (where the site was the same) by 0.010 eV (0.6%), and more held layers by 0.06 eV (3.7%), where the percentages are of those energies' mean size.", "method": "Plane-wave PAW DFT in our DFT code. rev-vdW-DF2 made the structures and vibrations, from starts that learned potentials proposed, and r²SCAN+rVV10, optB88-vdW and RPBE are single points on those structures. optB88-vdW is close kin to rev-vdW-DF2, so their agreement shows little, and RPBE has no dispersion, so it binds large fragments too weakly. A star marks what is adsorbed. Each fragment is alone in its cell on a clean face, where a film that grows is crowded and rough. Energies are electronic, with no zero-point energy unless they say so. The slab is Mo84, with its lowest 42 atoms held, in a cell of 1.20 nm² by 27.5 Å, with a dipole correction. Its k-mesh is 2×2 shifted for structures and 3×3 shifted for energies, which are extrapolated from a Gaussian smearing of 0.2 eV. Each energy had a search for lower electronic states. rev-vdW-DF2's also tested for a magnet, and the other methods have spin only where it found one. Reactants and products are each at their lowest found, and apart, from runs that aren't among those timed here. For a metal complex that any cycle doses, a whole silane, H2, O2, O3 and N2O, that is only among the forms in which it lands from the gas.", "search": "The learned potential PET-MAD began 36 scans and 80 guesses with the bonds half made, and refined the lowest.", "known_errors": ["Against 9 binding energies of H, O and small molecules on Ru, Rh and Ir, derived from measurements, the mean absolute error was 0.33 eV (29% of the mean size) in rev-vdW-DF2, 0.49 (43%) in r²SCAN+rVV10, 0.33 (29%) in optB88-vdW and 0.29 (25%) in RPBE. In rev-vdW-DF2, all of them were too strong. RPBE's error is mostly that of NH₃ and two alkanes, which it binds too weakly or not at all. In rev-vdW-DF2, 7 differences between them of over 0.2 eV (0.61 on average) were 25% off, and 100% had the right sign. So rev-vdW-DF2 missed our pass mark (0.2 eV and 25%, with differences under 50% off and 85% right in sign). Trends between faces are barely tested. No measured case had a halogen, a precursor or a large ligand, or was on Mo or a compound.", "A random 162 steps were searched again on PET-MAD alone, about three times as hard and from another seed. In rev-vdW-DF2 its top was over 0.1 eV lower (about 14% of a typical barrier) in 24, and that much higher in 11. Only 10 of the lower ones were converged saddles that lead to the products, and those were at most 0.5 eV lower.", "As a test of the program alone, VASP made r²SCAN+rVV10 single points on the same structures for 1099 steps of smaller fragments without spin. Its barriers differed from our DFT code's by a mean 0.004 eV (0.6% of their mean size), and by at most 0.03."], "outcome": "Its barrier is unknown, which doesn't show that the step is slow. The search with the potential found no path from these reactants to these products.", "reaction_energy_eV": {"rev-vdW-DF2": 0.86, "r²SCAN+rVV10": 0.89, "optB88-vdW": 1.03, "RPBE": 0.83, "range": "0.20 eV, 22% of their mean size (0.17 eV without RPBE)", "signs": "agree"}, "run_times": ["a search for a fragment's poses with the learned potential PET-MAD (92 atoms): 418 s on 16 vCPUs (AMD EPYC).", "a search for a step's saddles with the learned potential PET-MAD (93 atoms): 859 s on 16 vCPUs (AMD EPYC)."]}